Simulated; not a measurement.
{"formula": "BaBi2Ta2O9", "space_group": "I4/mmm", "property": "Seebeck coefficient against doping and temperature", "of": {"carriers": "electrons"}, "method": {"name": "Boltzmann equation at a constant relaxation time, on r²SCAN's bands with spin–orbit coupling", "program": "The DFT code and BoltzTraP2 26.3.1", "known_error": "In our only tests with gaps over 1 eV in r²SCAN, on three oxides and TiCoSb, whose gaps reach 2.2 eV, it fell short of all 14 measured coefficients, typically by a third. Our checks add no k-points between the lines that a note describes, so a value can occasionally be off by several times what they show, above all where many bands cross near an edge, as in a supercell."}, "notes": ["Each mass is that of one parabolic band with as many electrons and the same conductivity or Seebeck coefficient.", "While one sign of carrier conducts, the coefficient depends on how the relaxation time changes with energy, and not on its length. The second set of values has scattering in proportion to the density of states, which in doped crystals missed measurements by more, nearly always falling short, and sometimes had the wrong sign.", "The highest power factor is sought among the dopings of 10¹⁷ to 10²¹ per cm³ that give the coefficient the carriers' own sign, and leave the Fermi level within 0.5 eV of the gap.", "Doping only moves the Fermi level in the static crystal's bands, which is crude at 10²¹ per cm³. Phonon drag and polarons are left out, and whether the crystal can be so doped or so heated isn't calculated.", "The remaining notes are on the crystal's structure and ground state.", "A real form can lie above another if it is made at high pressure or temperature. DFT can also misrank two forms, as r²SCAN puts rutile above anatase, and hcp Co above bcc.", "With spin–orbit coupling a gap in r²SCAN is usually too narrow, so it needn't be nearer the real one than the gap without."], "caution": "Some of these results are doubtful; see the notes after them.", "values": {"net_doping_per_cm3": [1e+18, 1e+19, 1e+20, 1e+21], "seebeck_coefficient_microvolt_per_K": {"300 K": [-530, -334, -160, -32], "600 K": [-626, -428, -236, -65], "900 K": [-673, -474, -278, -100]}, "seebeck_coefficient_with_scattering_by_density_of_states_microvolt_per_K": {"300 K": [-472, -278, -119, -23], "600 K": [-582, -385, -201, -42], "900 K": [-634, -436, -243, -60]}, "seebeck_coefficient_by_axis_microvolt_per_K": {"a": {"300 K": [-550, -353, -173, -32], "600 K": [-637, -439, -244, -66], "900 K": [-679, -481, -284, -100]}, "c": {"300 K": [-448, -250, -55, 67], "600 K": [-507, -308, -108, 95], "900 K": [-542, -343, -141, 77]}}, "conductivity_over_relaxation_time_1e18_per_ohm_m_s": {"300 K": [0.023, 0.23, 2.2, 24], "600 K": [0.023, 0.23, 2.3, 23], "900 K": [0.023, 0.23, 2.3, 22]}, "conductivity_over_relaxation_time_by_axis_1e18_per_ohm_m_s": {"a": {"300 K": [0.028, 0.28, 2.9, 35], "600 K": [0.031, 0.31, 3.2, 34], "900 K": [0.032, 0.32, 3.3, 33]}, "c": {"300 K": [0.013, 0.13, 0.72, 0.26], "600 K": [0.0058, 0.056, 0.4, 0.3], "900 K": [0.0032, 0.032, 0.25, 0.34]}}, "fermi_level_above_the_conduction_band_bottom_eV": {"300 K": [-0.09, -0.03, 0.05, 0.27], "600 K": [-0.24, -0.12, 0.01, 0.27], "900 K": [-0.41, -0.23, -0.04, 0.25]}, "conductivity_mass_in_electron_masses": {"300 K": [1.2, 1.2, 1.3, 1.2], "600 K": [1.2, 1.2, 1.2, 1.2], "900 K": [1.2, 1.2, 1.2, 1.3]}, "seebeck_mass_in_electron_masses": {"300 K": [1.3, 1.3, 1.4, 1.1], "600 K": [1.4, 1.4, 1.4, 1.1], "900 K": [1.3, 1.3, 1.3, 1.2]}, "highest_power_factor_over_relaxation_time_1e10_W_per_m_K2_s": {"300 K": 6.1, "600 K": 15, "900 K": 25}, "doping_at_that_power_factor_per_cm3": {"300 K": 3e+20, "600 K": 3e+20, "900 K": 4e+20}, "seebeck_coefficient_at_that_power_factor_microvolt_per_K": {"300 K": -105, "600 K": -149, "900 K": -156}, "gap_of_these_bands_eV": 2.16}, "structure": {"cell": {"a": 3.936, "c": 24.772}, "sites": [["Ba", "2a", 0, 0, 0], ["Bi", "4e", 0, 0, 0.2013], ["Ta", "4e", 0, 0, 0.411], ["O", "2b", 0, 0, 0.5], ["O", "4d", 0, 0.5, 0.25], ["O", "4e", 0, 0, 0.3357], ["O", "8g", 0, 0.5, 0.0816]], "relaxed_in": "r²SCAN", "starting_structure": "a calculated one from the Materials Project"}, "ground_state": {"method": "r²SCAN", "program": "dft", "energy_above_hull_meV_per_atom": 17, "magnetic_order": "none"}, "notes_on_the_results": {"notes": ["The bands have a gap of 2.16 eV, against a gap of 2.62 eV without spin–orbit coupling.", "The sums count the calculated bands' states within 1.2 eV of the band edges, with BoltzTraP2's limit on the Fermi function's argument (fd._FD_XMAX) set to 60. For the second set, our script finds the mean squared velocity at each energy in bins of 0.005 meV, on up to eight randomly shifted k-meshes.", "BoltzTraP2 interpolated the bands from 315 k-points that symmetry leaves distinct, and misses further points near the edges by about 1 meV. The crystal's lattice planes lie up to 12.4 Å apart, so each k-point near a band edge was put on a line of 16 across the zone, at right angles to those planes. As a check, the sums were repeated with lines of half as many, and with a Fourier series that is smoother from one line to the next, each time with other random shifts. That changes the given tables of Seebeck coefficients and conductivities by 1% or less, with a coefficient's size taken as at least 86 μV/K and at most 500.", "The values without an axis are for grains of all orientations side by side. It can conduct under 5% as well along c as it does at best, so the coefficient there is of little use.", "The remaining notes are on the crystal's structure and ground state.", "The crystal lies 17 meV per atom above another structure of this formula, one built by analogy with a form of BaBi₂Nb₂O₉, in space group Cmc2_1.", "Without spin–orbit coupling, a wide gap in r²SCAN of an oxide of Bi is typically within about 10% of the measured edge of absorption."]}, "run_times": {"this_property": ["r²SCAN+SOC single point with band energies, 4 runs (14 atoms, 49 k-points): from 9 s (bands at 13 k-points) to 96 s (bands at 241 k-points) on 16 vCPUs, summing to 2.4 min.", "BoltzTraP2, band interpolation and Boltzmann transport, 3 runs (14 atoms, 12 bands): from 11 s (175 irreducible k-points) to 17 s (315 irreducible k-points) on 4 vCPUs (AMD EPYC), summing to 41 s.", "Together these used 41 vCPU-minutes."]}}